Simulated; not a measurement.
{"formula": "Ca2Mg3Au2Ga", "space_group": "Cm", "property": "Mössbauer parameters", "of": {"nucleus": "197Au"}, "method": {"name": "r²SCAN", "program": "dft", "known_error": "Those of linear gold(I) were 11 to 38% too small, and those of square-planar gold(III) up to 1.9 mm/s off, most of all where the measured one is near zero."}, "notes": ["Spin–orbit coupling is left out, which can move the gradients at and beside Au. In our tests it moved some heavy elements' by next to nothing, and Bi's in Bi₂Se₃ by over half.", "Where the asymmetry is near 1, the signs and Vzz's axis say little.", "The line was fitted to shifts from −1.47 to +2.45 mm/s, so one outside that range may be further off."], "structure": {"cell": {"a": 10.517, "b": 4.326, "c": 7.986, "beta": 91.17}, "sites": [["Ca", "2a", 0, 0, 0], ["Ca", "2a", 0.1205, 0, 0.5256], ["Mg", "2a", 0.4062, 0, 0.3152], ["Mg", "2a", 0.4073, 0, 0.707], ["Mg", "2a", 0.713, 0, 0.2001], ["Au", "2a", 0.2843, 0, 0.0036], ["Au", "2a", 0.8317, 0, 0.5169], ["Ga", "2a", 0.7045, 0, 0.816]], "relaxed_in": "r²SCAN", "starting_structure": "a calculated one from the Open Quantum Materials Database"}, "values": {"sites": {"Au1": {"isomer_shift_mm_per_s": null, "quadrupole_splitting_mm_per_s": 1.76, "Vzz_1e21_V_per_m2": 16.4, "asymmetry": 0.24, "Vzz_axis": "at 47° to its shortest bond (to Mg)"}, "Au2": {"isomer_shift_mm_per_s": null, "quadrupole_splitting_mm_per_s": -1.64, "Vzz_1e21_V_per_m2": -13.7, "asymmetry": 0.92, "Vzz_axis": "at 61° to its shortest bond (to Mg)"}}}, "ground_state": {"method": "r²SCAN", "program": "dft", "energy_above_hull_meV_per_atom": 52, "magnetic_order": "none"}, "notes_on_the_results": {"notes": ["The parameters are for atoms at rest. Velocities are for the γ ray of 77.3 keV. The splitting has the sign of eQVzz, for the ground level's tabulated quadrupole moment Q of +547 mb (Stone, IAEA, INDC(NDS)-0833, 2021). A site's number counts its element's sites in the structure's order.", "At Au1 the isomer shift comes out as +5.67 mm/s.", "At Au2 the isomer shift comes out as +5.83 mm/s.", "By Löwdin's projections in the DFT code, Au1's d orbitals hold 9.70 electrons, and dxy + dx²−y² − (dxz + dyz)/2 − dz² is −0.02, with z along the axis of Vzz; Au2's d orbitals hold 9.74 electrons, and dxy + dx²−y² − (dxz + dyz)/2 − dz² is +0.02, with z along the axis of Vzz. These counts move charge from anions to cations, so they compare only between sites with like neighbours, and to about 0.03 electron. A positive imbalance makes Vzz more positive, but uneven p orbitals, which aren't counted, often outweigh it.", "The isomer shift is against a source in Pt, from the density at the nucleus by a straight line that is fitted to the measured shifts of 12 sites. It misses those by nearly a fifth of their range, so the shift isn't given as a value."]}, "run_times": {"this_property": ["r²SCAN single point with electric field gradients (8 atoms, 2,240 k-points): 90 s on 16 vCPUs (Intel Xeon).", "r²SCAN single point with electric field gradients on a coarser k-mesh as a check (8 atoms, 1,024 k-points): 1.9 min on 4 vCPUs (Intel Xeon).", "r²SCAN single point (8 atoms, 540 k-points): 35 s on 16 vCPUs (Intel Xeon).", "Together these used 41 vCPU-minutes."]}}